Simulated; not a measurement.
{"formula": "RhPd3Ge2", "space_group": "Pmc2_1", "property": "relaxed structure and formation energy", "method": {"name": "r²SCAN", "program": "dft", "known_error": "On alloys and other crystals with few anions or none in our tests, it missed measured formation enthalpies by 0.05 eV per atom and volumes by 1.5% on average. Its competing phases and elements may have used any of our builds. Put on one zero, their energies agreed within 0.13 meV per atom in nine of ten, but about one magnetic run in fifty ended in another state."}, "notes": ["A learned potential took the relaxation's first steps, and DFT finished it. No distortion of lower symmetry was looked for, except any that an order of spins or orbitals brings, so the crystal may be unstable against one.", "The hull is built from a list of measured and predicted phases of these elements, in the same method. Most of those were relaxed by a learned potential and then loosely by DFT, which in a few left the potential's cell as it was.", "In our tests the cohesive energies of 22 transition metals missed by 0.4 eV per atom on average, and a compound carries its elements' errors in proportion.", "The states at the Fermi level are averaged over about 0.1 eV.", "A label such as Pd1 counts that element's sites, in the structure's order.", "The formation energy is relative to fcc Rh, fcc Pd (ferromagnetic in r²SCAN, unlike the real metal; the moments lower that metal by about 10 meV per Pd atom) and diamond Ge.", "Our list of phases has no other structure of this formula, so none was compared."], "values": {"formation_energy_eV_per_atom": -0.5, "energy_above_hull_meV_per_atom": 17, "cohesive_energy_eV_per_atom": 4.75, "band_gap_eV": 0.0, "states_at_fermi_level_per_eV_per_atom": 0.26, "unenhanced_sommerfeld_coefficient_mJ_per_K2_per_mol_of_atoms": 0.61, "density_g_per_cm3": 10.66, "volume_Å3_per_atom": 14.73, "magnetic_order": "none", "dimensions_of_bonding": 3, "is_polar": true, "nearest_neighbours_Å": {"Pd–Ge": 2.43, "Rh–Ge": 2.5}, "neighbours": {"Pd1": "5 Ge (2 at 2.56, 1 at 2.57 and 2 at 2.88 Å) and 8 Pd at 2.82 to 3.15 Å", "Pd2": "4 Ge (1 at 2.43, 2 at 2.49 and 1 at 2.50 Å), 4 Pd (2 at 2.80, 1 at 2.96 and 1 at 3.01 Å) and 4 Rh (2 at 2.87 and 2 at 2.98 Å) [distorted cuboctahedron]", "Pd3": "4 Ge (1 at 2.47, 1 at 2.51 and 2 at 2.56 Å), 6 Pd (2 at 2.80, 2 at 2.82 and 2 at 2.97 Å) and 2 Rh at 2.95 and 3.06 Å", "Rh": "5 Ge (1 at 2.50, 2 at 2.53 and 2 at 2.84 Å), 6 Pd at 2.87 to 3.06 Å and 2 Rh at 3.16 Å", "Ge1": "5 Pd at 2.43 to 2.57 Å and 4 Rh (2 at 2.53 and 2 at 2.84 Å)", "Ge2": "8 Pd (6 at 2.47 to 2.56 and 2 at 2.88 Å) and 1 Rh at 2.50 Å"}, "shortest_distances_of_other_pairs_Å": {"Ge–Ge": 3.52}, "lowest_mixture_of_other_formulas": [{"formula": "Pd2Ge", "space_group": "P-62m", "share_of_atoms": 0.5, "formation_energy_eV_per_atom": -0.522, "structure_is_from": "the Materials Project"}, {"formula": "RhPdGe", "space_group": "Pnma", "share_of_atoms": 0.5, "formation_energy_eV_per_atom": -0.512, "structure_is_by_analogy": true}], "energy_above_that_mixture_meV_per_atom": 17}, "structure": {"cell": {"a": 3.921, "b": 7.627, "c": 5.911}, "sites": [["Pd", "2a", 0, 0.0723, 0], ["Pd", "2a", 0, 0.313, 0.3933], ["Pd", "2b", 0.5, 0.1815, 0.6869], ["Rh", "2b", 0.5, 0.4274, 0.0716], ["Ge", "2a", 0, 0.3746, 0.8084], ["Ge", "2b", 0.5, 0.1368, 0.2662]], "relaxed_in": "r²SCAN", "before_relaxation": {"source": "a guess, made by putting other elements into a known structure and scaling its cell", "space_group": "Pmc2_1", "cell": {"a": 3.992, "b": 7.681, "c": 5.932}, "sites": [["Pd", "2a", 0, 0.0601, 0], ["Pd", "2a", 0, 0.3035, 0.3966], ["Pd", "2b", 0.5, 0.186, 0.6967], ["Rh", "2b", 0.5, 0.4376, 0.0877], ["Ge", "2a", 0, 0.3686, 0.8088], ["Ge", "2b", 0.5, 0.1254, 0.2807]]}}, "notes_on_the_results": {"notes": ["No lower state came from starting with parallel or opposed spins."]}, "run_times": {"relaxation_and_ground_state": ["The learned potential PET-MAD, first guess at the structure, which DFT may not use (12 atoms): 11 s on 4 vCPUs (AMD EPYC).", "r²SCAN single point, 8 runs (12 atoms): from 23 s (180 k-points, light settings) to 92 s (200 k-points, spin-polarised, light settings) on 4 vCPUs (Intel Xeon), summing to 7.0 min.", "r²SCAN single point, 5 runs (spin-polarised, light settings): from 10 s (12 atoms, 200 k-points) to 57 s (24 atoms, 96 k-points) on 16 vCPUs, summing to 2.6 min.", "r²SCAN relaxation (12 atoms, 224 k-points, 5 steps): 12 s on 16 vCPUs (AMD EPYC).", "r²SCAN single point with band energies (12 atoms, 240 k-points, bands at 212 k-points): 39 s on 16 vCPUs (Intel Xeon).", "Together these used 84 vCPU-minutes."]}}